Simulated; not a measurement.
{"series": "Ions by the loss of O from SbOBrₙ, in the gas", "what_changes": "the number of Br ligands, n", "about": "These values are gathered from the members' own records, and the series may have further members that aren't given here. A pair of members is compared in the methods that have both. The methods disagree on it if two put it in opposite orders, each by more than any stated margin, and it's otherwise too close to tell if one is within that margin. Signs are counted likewise. A percentage is null where the mean size is within the margin. Agreement between methods doesn't show that they're right.", "quantities": [{"quantity": "the threshold at 0 K of dissociative attachment, with the electron on what is lost, in eV", "methods_and_checks": ["A threshold is the least energy that an electron has to bring for the parts at rest, with no barrier or resonance calculated, and a negative one means that the step gives out energy. Single points in PySCF, in a triple-zeta basis with diffuse functions (quadruple zeta for CCSD(T)), on ωB97X-D3(BJ) structures, with a shared spin–orbit shift and, unless the value is vertical, zero-point energy. A member may never have been made. Each ion has the lowest form that any start reached. Other isomers weren't searched for, and may lie lower. Thresholds of attachment aren't checked against measurements."], "members": [{"member": "e⁻ + SbO → Sb + O⁻", "ωB97M-V": 2.63, "PBE0-D3(BJ)": 2.65, "r²SCAN-D4": 2.76, "B2GP-PLYP-D3(BJ)": 2.88, "CCSD(T)": 2.76}, {"member": "e⁻ + SbOBr → SbBr + O⁻", "ωB97M-V": 2.81, "PBE0-D3(BJ)": 2.85, "r²SCAN-D4": 2.98, "B2GP-PLYP-D3(BJ)": 3.1, "CCSD(T)": 3.09}, {"member": "e⁻ + SbOBr2 → SbBr2 + O⁻", "ωB97M-V": 1.42, "PBE0-D3(BJ)": 1.53, "r²SCAN-D4": 1.62, "B2GP-PLYP-D3(BJ)": 1.42, "CCSD(T)": 1.52}, {"member": "e⁻ + SbOBr3 → SbBr3 + O⁻", "ωB97M-V": 0.8, "PBE0-D3(BJ)": 0.89, "r²SCAN-D4": 1.0, "B2GP-PLYP-D3(BJ)": 1.01, "CCSD(T)": 1.14}], "agreement": {"margin": 0.05, "all methods": {"on_each_member's_sign": {"agree": 4, "disagree": 0}, "on_each_pair's_order": {"agree": 6, "disagree": 0}}, "PBE0-D3(BJ) against ωB97M-V": {"on_each_member's_sign": {"agree": 4, "disagree": 0}, "on_each_pair's_order": {"agree": 6, "disagree": 0}, "mean_difference": 0.065, "mean_absolute_difference_as_percent_of_the_mean_size": 3.4, "mean_absolute_difference_in_changes_between_members_as_percent_of_their_mean_size": 4.4}, "r²SCAN-D4 against ωB97M-V": {"on_each_member's_sign": {"agree": 4, "disagree": 0}, "on_each_pair's_order": {"agree": 6, "disagree": 0}, "mean_difference": 0.175, "mean_absolute_difference_as_percent_of_the_mean_size": 9.1, "mean_absolute_difference_in_changes_between_members_as_percent_of_their_mean_size": 3.3}, "B2GP-PLYP-D3(BJ) against ωB97M-V": {"on_each_member's_sign": {"agree": 4, "disagree": 0}, "on_each_pair's_order": {"agree": 6, "disagree": 0}, "mean_difference": 0.188, "mean_absolute_difference_as_percent_of_the_mean_size": 9.8, "mean_absolute_difference_in_changes_between_members_as_percent_of_their_mean_size": 12.6}, "CCSD(T) against ωB97M-V": {"on_each_member's_sign": {"agree": 4, "disagree": 0}, "on_each_pair's_order": {"agree": 6, "disagree": 0}, "mean_difference": 0.212, "mean_absolute_difference_as_percent_of_the_mean_size": 11.1, "mean_absolute_difference_in_changes_between_members_as_percent_of_their_mean_size": 12.0}}}, {"quantity": "the threshold at 0 K of dissociative ionisation, in eV", "methods_and_checks": ["A threshold is the least energy that an electron has to bring for the parts at rest, with no barrier or resonance calculated, and a negative one means that the step gives out energy. Single points in PySCF, in a triple-zeta basis with diffuse functions (quadruple zeta for CCSD(T)), on ωB97X-D3(BJ) structures, with a shared spin–orbit shift and, unless the value is vertical, zero-point energy. A member may never have been made. Each ion has the lowest form that any start reached. Other isomers weren't searched for, and may lie lower. The check that follows covers only the members that are marked as within it. On 16 measured thresholds of dissociative ionisation (of halomethanes, three hydrides and three carbonyls), ωB97M-V is off by a mean of 0.25 eV (2.1%), which passes the limit of 3% that was set beforehand, as do its trends."], "members": [{"member": "e⁻ + SbO → Sb⁺ + O + 2 e⁻", "note": "One determinant may give only part of the spin–orbit lowering of the free Sb⁺, so thresholds that produce it may be too high.", "ωB97M-V": 12.68, "PBE0-D3(BJ)": 12.75, "r²SCAN-D4": 13.12, "B2GP-PLYP-D3(BJ)": 12.87, "CCSD(T)": 12.86}, {"member": "e⁻ + SbOBr → SbBr⁺ + O + 2 e⁻", "ωB97M-V": 12.49, "PBE0-D3(BJ)": 12.47, "r²SCAN-D4": 12.78, "B2GP-PLYP-D3(BJ)": 12.65, "CCSD(T)": 12.71}, {"member": "e⁻ + SbOBr2 → SbBr2⁺ + O + 2 e⁻", "ωB97M-V": 11.04, "PBE0-D3(BJ)": 10.99, "r²SCAN-D4": 11.21, "B2GP-PLYP-D3(BJ)": 10.84, "CCSD(T)": 10.98}, {"member": "e⁻ + SbOBr3 → SbBr3⁺ + O + 2 e⁻", "ωB97M-V": 11.99, "PBE0-D3(BJ)": 11.85, "r²SCAN-D4": 12.04, "B2GP-PLYP-D3(BJ)": 12.05, "CCSD(T)": 12.23}], "agreement": {"margin": 0.05, "all methods": {"on_each_member's_sign": {"agree": 4, "disagree": 0}, "on_each_pair's_order": {"agree": 6, "disagree": 0}}, "PBE0-D3(BJ) against ωB97M-V": {"on_each_member's_sign": {"agree": 4, "disagree": 0}, "on_each_pair's_order": {"agree": 6, "disagree": 0}, "mean_difference": -0.035, "mean_absolute_difference_as_percent_of_the_mean_size": 0.6, "mean_absolute_difference_in_changes_between_members_as_percent_of_their_mean_size": 12.2}, "r²SCAN-D4 against ωB97M-V": {"on_each_member's_sign": {"agree": 4, "disagree": 0}, "on_each_pair's_order": {"agree": 6, "disagree": 0}, "mean_difference": 0.237, "mean_absolute_difference_as_percent_of_the_mean_size": 2.0, "mean_absolute_difference_in_changes_between_members_as_percent_of_their_mean_size": 23.8}, "B2GP-PLYP-D3(BJ) against ωB97M-V": {"on_each_member's_sign": {"agree": 4, "disagree": 0}, "on_each_pair's_order": {"agree": 6, "disagree": 0}, "mean_difference": 0.0525, "mean_absolute_difference_as_percent_of_the_mean_size": 1.3, "mean_absolute_difference_in_changes_between_members_as_percent_of_their_mean_size": 23.4}, "CCSD(T) against ωB97M-V": {"on_each_member's_sign": {"agree": 4, "disagree": 0}, "on_each_pair's_order": {"agree": 6, "disagree": 0}, "mean_difference": 0.145, "mean_absolute_difference_as_percent_of_the_mean_size": 1.5, "mean_absolute_difference_in_changes_between_members_as_percent_of_their_mean_size": 17.3}}}, {"quantity": "the threshold at 0 K of dissociative attachment, with the electron on what remains, in eV", "methods_and_checks": ["A threshold is the least energy that an electron has to bring for the parts at rest, with no barrier or resonance calculated, and a negative one means that the step gives out energy. Single points in PySCF, in a triple-zeta basis with diffuse functions (quadruple zeta for CCSD(T)), on ωB97X-D3(BJ) structures, with a shared spin–orbit shift and, unless the value is vertical, zero-point energy. A member may never have been made. Each ion has the lowest form that any start reached. Other isomers weren't searched for, and may lie lower. Thresholds of attachment aren't checked against measurements."], "members": [{"member": "e⁻ + SbO → Sb⁻ + O", "ωB97M-V": 3.03, "PBE0-D3(BJ)": 2.96, "r²SCAN-D4": 3.17, "B2GP-PLYP-D3(BJ)": 3.29, "CCSD(T)": 3.17}, {"member": "e⁻ + SbOBr → SbBr⁻ + O", "ωB97M-V": 2.66, "PBE0-D3(BJ)": 2.67, "r²SCAN-D4": 2.96, "B2GP-PLYP-D3(BJ)": 2.95, "CCSD(T)": 2.9}, {"member": "e⁻ + SbOBr2 → SbBr2⁻ + O", "note": "The methods disagree on the spin of SbBr2⁻: the singlet is lower in ωB97M-V, by up to 0.03 eV. The relaxed SbBr2⁻ is taken as the triplet in every method.", "ωB97M-V": 0.94, "PBE0-D3(BJ)": 0.92, "r²SCAN-D4": 1.12, "B2GP-PLYP-D3(BJ)": 0.84, "CCSD(T)": 0.92}, {"member": "e⁻ + SbOBr3 → SbBr3⁻ + O", "ωB97M-V": 0.23, "PBE0-D3(BJ)": 0.21, "r²SCAN-D4": 0.4, "B2GP-PLYP-D3(BJ)": 0.38, "CCSD(T)": 0.54}], "agreement": {"margin": 0.05, "all methods": {"on_each_member's_sign": {"agree": 4, "disagree": 0}, "on_each_pair's_order": {"agree": 6, "disagree": 0}}, "PBE0-D3(BJ) against ωB97M-V": {"on_each_member's_sign": {"agree": 4, "disagree": 0}, "on_each_pair's_order": {"agree": 6, "disagree": 0}, "mean_difference": -0.025, "mean_absolute_difference_as_percent_of_the_mean_size": 1.7, "mean_absolute_difference_in_changes_between_members_as_percent_of_their_mean_size": 2.4}, "r²SCAN-D4 against ωB97M-V": {"on_each_member's_sign": {"agree": 4, "disagree": 0}, "on_each_pair's_order": {"agree": 6, "disagree": 0}, "mean_difference": 0.198, "mean_absolute_difference_as_percent_of_the_mean_size": 11.5, "mean_absolute_difference_in_changes_between_members_as_percent_of_their_mean_size": 4.8}, "B2GP-PLYP-D3(BJ) against ωB97M-V": {"on_each_member's_sign": {"agree": 4, "disagree": 0}, "on_each_pair's_order": {"agree": 6, "disagree": 0}, "mean_difference": 0.15, "mean_absolute_difference_as_percent_of_the_mean_size": 11.7, "mean_absolute_difference_in_changes_between_members_as_percent_of_their_mean_size": 12.6}, "CCSD(T) against ωB97M-V": {"on_each_member's_sign": {"agree": 4, "disagree": 0}, "on_each_pair's_order": {"agree": 6, "disagree": 0}, "mean_difference": 0.168, "mean_absolute_difference_as_percent_of_the_mean_size": 10.3, "mean_absolute_difference_in_changes_between_members_as_percent_of_their_mean_size": 10.8}}}]}